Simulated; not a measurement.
{"formula": "CuIrS2", "space_group": "C2/m", "property": "relaxed structure and formation energy", "method": {"name": "r²SCAN", "program": "dft", "known_error": "On compounds other than oxides and halides in our tests, it missed measured formation enthalpies by 0.06 eV per atom and volumes by 1.6% on average. Its competing phases and elements may have used any of our builds. Put on one zero, their energies agreed within 0.13 meV per atom in nine of ten, but about one magnetic run in fifty ended in another state."}, "notes": ["A learned potential took the relaxation's first steps, and DFT finished it. No distortion of lower symmetry was looked for, except any that an order of spins or orbitals brings, so the crystal may be unstable against one.", "The values with spin–orbit coupling rest on a further run, with no atom moved. All the others leave it out.", "The hull is built from a list of measured and predicted phases of these elements, in the same method. Most of those were relaxed by a learned potential and then loosely by DFT, which in a few left the potential's cell as it was.", "In our tests the cohesive energies of 22 transition metals missed by 0.4 eV per atom on average, and a compound carries its elements' errors in proportion.", "A label such as S1 counts that element's sites, in the structure's order.", "The formation energy is relative to fcc Cu, fcc Ir and orthorhombic S₈.", "Our list of phases has no other structure of this formula, so none was compared.", "r²SCAN puts Cu's and Ag's filled d levels too high, so such a compound's gap is typically 0.6 to 1.1 eV too narrow, and can close."], "caution": "Some of these results are doubtful; see the notes after them.", "structure": {"cell": {"a": 12.203, "b": 3.566, "c": 6.3, "beta": 103.26}, "sites": [["Cu", "4i", 0.0248, 0, 0.2808], ["Ir", "4i", 0.2466, 0, 0.2446], ["S", "4i", 0.1547, 0, 0.8676], ["S", "4i", 0.3556, 0, 0.6094]], "relaxed_in": "r²SCAN", "before_relaxation": {"source": "a calculated one from the Alexandria database", "space_group": "C2/m", "cell": {"a": 12.238, "b": 3.601, "c": 6.359, "beta": 103.4}, "sites": [["Cu", "4i", 0.0243, 0, 0.2868], ["Ir", "4i", 0.2454, 0, 0.2445], ["S", "4i", 0.1561, 0, 0.8666], ["S", "4i", 0.3544, 0, 0.6079]]}}, "values": {"formation_energy_eV_per_atom": -0.354, "energy_above_hull_meV_per_atom": 79, "cohesive_energy_eV_per_atom": 4.59, "band_gap_eV": 0.5, "gap_is_direct": false, "least_direct_gap_eV": 0.95, "density_g_per_cm3": 7.96, "volume_Å3_per_atom": 16.68, "magnetic_order": "none", "formation_energy_with_spin_orbit_eV_per_atom": -0.355, "band_gap_with_spin_orbit_eV": 0.53, "least_direct_gap_with_spin_orbit_eV": 0.96, "dimensions_of_bonding": 3, "is_polar": false, "nearest_neighbours_Å": {"Cu–S": 2.18, "Ir–S": 2.35}, "neighbours": {"Cu": "3 S (1 at 2.18 and 2 at 2.31 Å) and 1 Ir at 2.77 Å [CuS₃ trigonal plane]", "Ir": "6 S (2 at 2.35, 2 at 2.38 and 2 at 2.47 Å) and 1 Cu at 2.77 Å [IrS₆ octahedron, angles 82 to 102°]", "S1": "1 Cu at 2.18 Å and 3 Ir (2 at 2.35 and 1 at 2.38 Å)", "S2": "2 Cu at 2.31 Å and 3 Ir (1 at 2.38 and 2 at 2.47 Å)"}, "shortest_distances_of_other_pairs_Å": {"Cu–Cu": 2.96, "Ir–Ir": 3.57}, "lowest_mixture_of_other_formulas": [{"formula": "CuIr2S4", "space_group": "Fd-3m", "share_of_atoms": 0.875, "formation_energy_eV_per_atom": -0.495, "structure_is_from": "the Materials Project"}, {"formula": "Cu", "share_of_atoms": 0.125}], "energy_above_that_mixture_meV_per_atom": 79}, "notes_on_the_results": {"notes": ["With a gap as narrow as this crystal's, r²SCAN can put the wrong valley lowest, as it does in Ge.", "Through its 3 S, Cu shares an edge with 1 Ir, and corners with 2 Cu (Cu–S–Cu 101°) and 7 Ir. Through its 6 S, Ir shares edges with 1 Cu and 6 Ir, and corners with 7 Cu.", "No moments survive from a start with parallel spins.", "The band gap is indirect, from a point near k = (1, 0, −0.33) to a point near k = (0.31, 0.28, 0.15). The least direct gap lies at a point near k = (0.33, 0.26, 0.11). Here k is in the reciprocal axes of the conventional cell."]}, "run_times": {"relaxation_and_ground_state": ["The learned potential PET-MAD, first guess at the structure, which DFT may not use (8 atoms): 12 s on 4 vCPUs (AMD EPYC).", "r²SCAN single point, 4 runs (8 atoms): from 11 s (80 k-points, spin-polarised) to 18 s (288 k-points) on 4 vCPUs (Intel Xeon), summing to 57 s.", "r²SCAN relaxation (8 atoms, 128 k-points, 7 steps): 25 s on 4 vCPUs (Intel Xeon).", "r²SCAN single point with band energies (8 atoms, 160 k-points, bands at 284 k-points): 7 s on 16 vCPUs (Intel Xeon).", "r²SCAN single point with band energies, 3 runs (8 atoms, 160 k-points): from 11 s (bands at 15 k-points) to 29 s (bands at 76 k-points) on 4 vCPUs (Intel Xeon), summing to 56 s.", "r²SCAN+SOC single point with band energies (8 atoms, 96 k-points, bands at 15 k-points): 9 s on 16 vCPUs (Intel Xeon).", "Together these used 14 vCPU-minutes."]}}